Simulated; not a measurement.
{"formula": "LiCr2Se4", "space_group": "P2/m", "property": "band gap", "method": {"name": "HSE06, without phonons or spin–orbit coupling", "program": "dft", "known_error": "In our tests HSE06 left no gap in two magnets that are measured to have one of about 1 eV or more."}, "notes": ["The calculation keeps the crystal's symmetry, so it could miss a gap that needs orbitals or charges to order, or atoms to pair.", "The remaining notes are on the crystal's structure and ground state.", "Without a U, r²SCAN can turn an insulating sulfide or selenide with moments into a metal, as r²SCAN did GaV₄S₈ in our tests, though most such metals had no gap in HSE06 either.", "r²SCAN can give a metal moments that are too large, or that the real one lacks, and can choose the wrong order."], "structure": {"cell": {"a": 6.213, "b": 3.603, "c": 6.328, "beta": 90.14}, "sites": [["Li", "1a", 0, 0, 0], ["Cr", "1c", 0, 0, 0.5], ["Cr", "1h", 0.5, 0.5, 0.5], ["Se", "2m", 0.3344, 0, 0.274], ["Se", "2n", 0.1674, 0.5, 0.7269]], "relaxed_in": "r²SCAN", "starting_structure": "a guess, made by putting other elements into another crystal's structure, and relaxing or resizing it with learned potentials"}, "values": {"band_gap_eV": 0.0}, "ground_state": {"method": "r²SCAN", "program": "dft", "energy_above_hull_meV_per_atom": 21, "band_gap_eV": 0.0, "magnetic_order": "ferromagnetic"}, "notes_on_the_results": {"notes": ["Neither spin has a gap at the Fermi level in HSE06."]}, "run_times": {"this_property": ["HSE06 single point with band energies, 2 runs (7 atoms, 108 k-points, bands at 10 k-points, spin-polarised): 64 to 65 s each on 16 vCPUs (Intel Xeon).", "PBEsol+U single point, 6 runs (7 atoms, 16 k-points, spin-polarised): 7 to 10 s each on 4 vCPUs (Intel Xeon), summing to 54 s.", "PBEsol+U search for the lowest filling of the orbitals (7 atoms, 16 k-points, spin-polarised, light settings): 9 s on 4 vCPUs (Intel Xeon).", "Together these used 39 vCPU-minutes."]}}